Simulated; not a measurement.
{"formula": "C28H28CoN2O6", "space_group": "P-1", "property": "band gap", "method": {"name": "HSE06, without phonons or spin–orbit coupling", "program": "dft", "known_error": "In our tests on 44 magnetic insulators of 3d metals, HSE06 missed the measured gap, mostly an edge of absorption, by 0.7 eV on average, and was usually too wide."}, "notes": ["The least direct gap is taken within one spin.", "Excitations within a partly filled d shell can absorb light far below this gap.", "Coordinates of k are in the reciprocal axes of the conventional cell.", "The remaining notes are on the crystal's structure and ground state.", "r²SCAN+rVV10 can choose the wrong magnetic order, or give one to a crystal that really has none."], "caution": "The crystal's structure or ground state is in some doubt; see the notes after the results.", "values": {"band_gap_eV": 2.87, "gap_type": "indirect", "valence_top_at": "zone-boundary point k = (0, 0.5, −0.5)", "conduction_bottom_at": "Γ", "least_direct_gap_eV": 2.9, "least_direct_gap_at": "Γ"}, "structure": {"cell": {"a": 6.058, "b": 9.358, "c": 10.827, "alpha": 97.94, "beta": 97.16, "gamma": 106.72}, "sites": [["N", "2i", 0.2484, 0.6293, 0.8806], ["H", "2i", 0.0355, 0.4391, 0.7506], ["H", "2i", 0.0919, 0.4068, 0.9072], ["H", "2i", 0.1035, 0.4888, 0.1301], ["H", "2i", 0.0918, 0.3269, 0.2831], ["H", "2i", 0.2997, 0.8078, 0.6705], ["H", "2i", 0.3355, 0.9044, 0.4755], ["H", "2i", 0.3412, 1.0041, 0.3345], ["H", "2i", 0.3811, 0.859, 0.9404], ["H", "2i", 0.3715, 0.6542, 0.3578], ["H", "2i", 0.4455, 0.369, 0.4429], ["H", "2i", 0.3867, 0.7563, 0.1589], ["H", "2i", 0.3981, 0.268, 0.1223], ["H", "2i", 0.4564, 0.5729, 0.754], ["H", "2i", 0.4692, 0.4558, 0.0904], ["Co", "1a", 0, 0, 0], ["C", "2i", 0.027, 0.1137, 0.7181], ["C", "2i", 0.036, 0.1723, 0.6008], ["C", "2i", 0.0563, 0.4883, 0.8507], ["C", "2i", 0.0763, 0.2885, 0.3722], ["C", "2i", 0.1428, 0.7892, 0.6018], ["C", "2i", 0.1622, 0.8455, 0.4909], ["C", "2i", 0.1902, 0.9767, 0.2582], ["C", "2i", 0.2216, 0.7622, 0.9259], ["C", "2i", 0.2397, 0.1392, 0.8051], ["C", "2i", 0.2568, 0.2547, 0.5742], ["C", "2i", 0.2728, 0.31, 0.4602], ["C", "2i", 0.4557, 0.2255, 0.7735], ["C", "2i", 0.463, 0.2804, 0.664], ["C", "2i", 0.4731, 0.6201, 0.8542], ["O", "2i", 0.0327, 0.7766, 0.9501], ["O", "2i", 0.2311, 0.031, 0.1609], ["O", "2i", 0.2523, 0.0882, 0.9085]], "relaxed_in": "r²SCAN+rVV10", "starting_structure": "a measured one from the Crystallography Open Database"}, "ground_state": {"method": "r²SCAN+rVV10", "program": "dft", "energy_above_hull_meV_per_atom": 172, "band_gap_eV": 1.26, "magnetic_order": "ferromagnetic", "kind_of_order_is_decided_in_this_method": false}, "notes_on_the_results": {"notes": ["Both edges belong to the minority spin.", "The remaining notes are on the crystal's structure and ground state.", "Its volume ends 9% smaller than in the measured structure from which it began. The calculation leaves out thermal and zero-point expansion.", "The magnetic order is undecided, since the lowest states are too close to rank with confidence.", "With one of its ions in another spin state, the crystal lies about as low, and the real one may be in that state."]}, "run_times": {"this_property": ["HSE06 single point with band energies (65 atoms, 16 k-points, bands at 4 k-points, spin-polarised): 49 s on 32 vCPUs (AMD EPYC)."]}}